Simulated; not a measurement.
{"step": "CCC* → C2* + C*", "face": "NiAl(110)", "about": "Part of a survey of atoms and small clusters of C, B, Si and P, some with N or O, which a precursor or co-reactant might leave in the thermal atomic layer deposition of NiAl on itself. The slab was cut from the crystal at rev-vdW-DF2's lattice (a = 2.881 Å), and is 6.2 Å thick, with its lowest 50% of atoms held and Al and Ni outermost. In rev-vdW-DF2 it had the lowest surface energy of 8 endings of 5 low-index faces that aren't polar, each in its smallest cell, at chemical potentials midway between those of the film's equilibria with its two neighbouring solids. In rev-vdW-DF2's tests of this slab with Cl, CO and an adatom, a finer k-mesh than the energies' moved an energy of adsorption by up to 0.02 eV (1.2%), a wider cell (where the site was the same) by 0.01 eV (1.1%), and more held layers by 0.04 eV (2.9%), where the percentages are of those energies' mean size.", "method": "Plane-wave PAW DFT in our DFT code. rev-vdW-DF2 made the structures and vibrations, from starts that learned potentials proposed, and r²SCAN+rVV10, optB88-vdW and RPBE are single points on those structures. optB88-vdW is close kin to rev-vdW-DF2, so their agreement shows little, and RPBE has no dispersion, so it binds large fragments too weakly. A star marks what is adsorbed. Each fragment is alone in its cell on a clean face, where a film that grows is crowded and rough. Energies are electronic, with no zero-point energy unless they say so. The slab is Al32Ni32, with its lowest 32 atoms held, in a cell of 0.94 nm² by 20 Å, with a dipole correction. Its k-mesh is 2×2 shifted for structures and 3×3 for energies, which are extrapolated from a Gaussian smearing of 0.2 eV. Each energy had a search for lower electronic states. rev-vdW-DF2's also tested for a magnet, and the other methods have spin only where it found one. Wavenumbers are with the slab held still, so by the reduced mass the stretch of a bond to one of its atoms is too low, by up to about half where that atom is much the lighter. Reactants and products are each at their lowest found, and apart, from runs that aren't among those timed here. Atoms count as bonded within 1.22 times the sum of their covalent radii plus 0.1 Å, and hollows of different stacking aren't told apart.", "search": "The learned potential PET-MAD began 18 scans and 40 guesses with the bonds half made, and refined the lowest, which it also tried at 24 other places. Another learned potential climbed from 32 copies of the lowest tops. DFT tried 2 of the lowest paths, and a lower one may exist. Moves between sites and conformers are taken to be faster than the step. One calculator jumped between all these structures, which is the likely cause of any warning on its trajectory's energy.", "known_errors": ["Against 15 barriers of small molecules on Ru, Rh, Ir and NiAl, derived from measurements (three are those of functionals that match molecular beams, one of them RPBE), the mean absolute error was 0.41 eV (46% of the mean size) in rev-vdW-DF2, 0.50 (55%) in r²SCAN+rVV10, 0.35 (39%) in optB88-vdW and 0.16 (18%) in RPBE. On average rev-vdW-DF2 put the 7 from the gas 0.56 eV (77%) too low, the 5 splittings on the surface 0.29 eV (31%) too low and the 3 recombinations 0.28 eV (22%) too high. In rev-vdW-DF2, 29 differences between them of over 0.2 eV (0.87 on average) were 58% off, and 86% had the right sign. So rev-vdW-DF2 missed our pass mark (0.2 eV and 25%, with differences under 50% off and 85% right in sign). RPBE met it. Trends between faces are barely tested. No measured case had a halogen, a precursor or a large ligand, or was on Mo or a silicide.", "No measured case had B, Si, P, a bare cluster or a C–C scission, and the error in an energy of formation grows with each atom.", "A random 162 steps were searched again on PET-MAD alone, about three times as hard and from another seed. In rev-vdW-DF2 its top was over 0.1 eV lower (about 14% of a typical barrier) in 24, and that much higher in 11. Only 10 of the lower ones were converged saddles that lead to the products, and those were at most 0.5 eV lower.", "As a test of the program alone, VASP made r²SCAN+rVV10 single points on the same structures for 1099 steps of smaller fragments without spin. Its barriers differed from our DFT code's by a mean 0.004 eV (0.6% of their mean size), and by at most 0.03."], "outcome": "The top is a saddle that was converged on DFT's forces, with a negative curvature along its mode. DFT relaxations from its two sides gave the structures before and after it. Those could stop at 0.05 eV/Å, so either may be a shelf and no true minimum.", "top_above_the_reactants_eV": {"rev-vdW-DF2": 1.16, "r²SCAN+rVV10": 1.11, "optB88-vdW": 1.22, "RPBE": 1.18, "range": "0.11 eV, 9% of their mean size (0.11 eV without RPBE)"}, "reaction_energy_eV": {"rev-vdW-DF2": -0.39, "r²SCAN+rVV10": -0.51, "optB88-vdW": -0.4, "RPBE": -0.28, "range": "0.23 eV, 58% of their mean size (0.12 eV without RPBE)", "signs": "agree"}, "rates": {"about": "By transition-state theory, at kT/h over the highest in free energy of the top and the two sides, with no tunnelling, diffusion or count of equivalent paths. Where two fragments meet, a constant is per site, and is to be multiplied by both coverages. The adsorbate's atoms vibrate harmonically on a rigid slab, with imaginary modes and those under 50 cm⁻¹ raised to that, which understates the entropy of what is loosely bound.", "°C": [200, 300, 400], "forward": {"rev-vdW-DF2_zero_point_change_to_the_top_eV": -0.05, "rev-vdW-DF2_prefactor_over_the_top_at_300_°C_per_s": "5.4e+12", "log10_rate_constant_per_s": {"rev-vdW-DF2": [0.9, 3.0, 4.5], "r²SCAN+rVV10": [1.4, 3.4, 4.8], "optB88-vdW": [0.3, 2.5, 4.1], "RPBE": [0.6, 2.8, 4.3], "range": [1.1, 0.9, 0.7], "range_without_RPBE": [1.1, 0.9, 0.7]}}, "backward": {"rev-vdW-DF2_zero_point_change_to_the_top_eV": -0.03, "rev-vdW-DF2_prefactor_over_the_top_at_300_°C_per_s": "6.2e+12", "log10_rate_constant_per_s": {"rev-vdW-DF2": [-3.3, -0.5, 1.5], "r²SCAN+rVV10": [-4.1, -1.1, 1.0], "optB88-vdW": [-4.1, -1.2, 0.9], "RPBE": [-2.5, 0.2, 2.1], "range": [1.6, 1.4, 1.2], "range_without_RPBE": [0.8, 0.7, 0.6]}}}, "in_rev-vdW-DF2": {"apart": {"CCC*": "C to 1 Al and 2 Ni; C to 1 Al and 1 Ni; C to 2 Al and 1 Ni", "C*": "C to 3 Al and 2 Ni", "C2*": "C to 1 Al and 2 Ni (×2)"}, "along_the_path": {"before": {"eV_against_the_top_on_the_structures_mesh": -1.08, "parting_C1–C2_Å": 1.36, "bonded": "C to 2 Al and 2 Ni; C to 1 Al and 1 Ni; C to 2 Al and 1 Ni"}, "top": {"eV_against_the_top_on_the_structures_mesh": 0.0, "parting_C1–C2_Å": 1.97, "bonded": "C to 3 Al and 2 Ni; C to 2 Al and 1 Ni (×2)"}, "after": {"eV_against_the_top_on_the_structures_mesh": -0.38, "parting_C1–C2_Å": 2.67, "bonded": "C to 3 Al and 2 Ni; C to 2 Al and 1 Ni (×2)"}}, "at_the_top": {"bonds_to_the_slab_Å": {"C1–Ni(s)": [1.84, 1.87], "C1–Al(s)": [2.05, 2.11, 2.45], "C2–Ni(s)": [1.89], "C2–Al(s)": [2.19, 2.25], "C3–Ni(s)": [1.92], "C3–Al(s)": [2.08, 2.12]}, "own_bonds_Å": {"C2–C3": 1.31}, "bader_charge_e": -2.98, "bader_charges_e": {"C1": -1.53, "C2": -0.56, "C3": -0.89}, "work_function_eV": {"clean": 4.89, "with_it": 5.0}, "d_band_centre_of_the_bonded_atoms_when_clean_eV": -1.53, "largest_move_of_a_slab_atom_Å": 0.46, "wavenumbers_cm-1": "358i 305 359 388 419 446 523 684 1487", "structure_Å": "C1 0.00 0.00 0.46; C2 -1.77 -0.38 1.23; C3 -2.85 0.36 1.20; Al(s) -0.01 0.01 -1.99; Al(s) -1.52 1.38 -0.05; Al(s) 1.66 -1.14 0.08; Ni(s) 1.01 1.47 -0.03; Ni(s) -0.92 -1.56 0.02; Al(s) -3.41 -1.27 -0.03; Ni(s) -4.09 1.19 0.00"}}, "run_times": ["a search for a fragment's poses with the learned potential PET-MAD (67 atoms): 226 s on 16 vCPUs (Intel Xeon).", "a search for a step's saddles with the learned potential PET-MAD (67 atoms): 195 s on 16 vCPUs (AMD EPYC).", "rev-vdW-DF2 search for a saddle and its ends in our DFT code, with the learned potential PET-MAD choosing the steps (67 atoms): 354 s on 16 vCPUs (Intel Xeon).", "rev-vdW-DF2 relaxation of a slab in our DFT code (64 atoms): 23 s on 16 vCPUs (AMD EPYC).", "rev-vdW-DF2 single point on a slab in our DFT code, with a search for lower electronic states, 3 runs (64 to 67 atoms): 11 to 121 s each on 16 vCPUs (AMD EPYC).", "r²SCAN+rVV10 single point on a slab in our DFT code, with a search for lower electronic states, 2 runs (64 to 67 atoms): 55 to 142 s each on 16 vCPUs (AMD EPYC, Intel Xeon).", "optB88-vdW single point on a slab in our DFT code, with a search for lower electronic states, 2 runs (64 to 67 atoms): 19 to 54 s each on 16 vCPUs (AMD EPYC, Intel Xeon).", "RPBE single point on a slab in our DFT code, with a search for lower electronic states, 2 runs (64 to 67 atoms): 16 to 23 s each on 16 vCPUs (AMD EPYC).", "searches for saddles and their ends with a learned potential, and not DFT (67 atoms): 17 s on one shared H100.", "rev-vdW-DF2 force constants of an adsorbate by finite differences in our DFT code (67 atoms): 119 s on 16 vCPUs (AMD EPYC)."]}